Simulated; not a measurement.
{"material": "amorphous Si₀.₇Al₀.₃O₁.₅₉N₀.₁₈ on monolayer MoS₂", "family": "amorphous insulators on monolayer channels", "design": {"channel": "MoS2", "host": "Si", "guest": "Al", "share": 0.3, "nitrogen": 0.1}, "what": "one periodic stack of amorphous Si₀.₇Al₀.₃O₁.₅₉N₀.₁₈ and monolayer MoS₂, with two interfaces", "formula": "Al14Mo12H8N8O79S24Si33", "method": "A stack is periodic, with one perfect trigonal prismatic sheet of 12 formula units between the two faces of a film of the insulator. The film was melted and quenched alone by the learned potential PET-MAD, with every mass set to 25 u, and four hydrogens on each face, which extra anions balance (two H₂O in an oxide). Restraints kept it within 21 Å, the anions apart, and each hydrogen on an anion near its face. That potential, with D3's dispersion, laid the sheet on the film and set the stack's height. Then r²SCAN+rVV10 relaxed its atoms for up to about eight steps at Γ, and r²SCAN at one other k-point lined up the sheet and the film's middle by the potentials at their atoms. The insulator's edges are medians over 6 cells of the glass alone, which PET-MAD quenched and r²SCAN relaxed. They are from PBE0 with 1/ε∞ of exact exchange, in one snapshot of PET-MAD's zero-point and 300 K vibrations. The sheet is cut from the 2H crystal, as r²SCAN+rVV10 relaxes that. Its edges are the free sheet's in HSE06, each moved as spin–orbit coupling moves r²SCAN's. The code is our DFT code, but for the crystal, the spin–orbit shifts and the glass's ε∞, which are VASP's.", "check_against_measurements": {"summary": "This method failed its check, against 20 barriers for holes by photoemission on MoS₂ and WS₂ of one or more layers. A change of insulator was 1.31 eV off (root mean square), where 0.5 was allowed and predicting no change gives 1.28. The values were 1.0 eV off, and the worst, one each of TiO₂ and ZnO, 2.5 eV. Three changes of channel on silica were 0.95 eV off, against 0.57. Six conduction edges by internal photoemission were from 0.4 eV too low to 1.4 eV too high. These figures are from before hydrogen was tethered to the anions in the melt. The channel's gap, which the barrier for electrons subtracts, is unchecked, as are the density, the permittivity and the bonds.", "properties": {}}, "caveats": ["The barriers rest on the dipoles of the film's faces, which the potential and the assumed amount of hydrogen set, and the standard errors leave that out. The potential feels no long-range field, and nothing keeps a film unpolarised. So a stack's barriers are for the film's middle, between faces whose own can differ by 2 eV. An insulator that is grown on a sheet may meet it quite differently, and its screening of the sheet's gap isn't included.", "A stack has a gap if r²SCAN gives it over 0.3 eV at its one k-point. The others are averaged in, and the mean is unsound if they are the majority.", "By our own rule, a cell is partly crystallised if its cations' strongest Bragg peak is over half a perfect crystal's. Glassy ones have 0.15 to 0.4 of it, and some lie between.", "The hybrid's gaps of these glasses can miss those of real films by about 2 eV either way. Silica's is 9.9 eV against a measured 8.9 (Afanas'ev and Stesmans, 2000).", "The quick quench leaves defects in some films, such as molecules of water, or silicon with under four anions."], "against_photoemission": "This very pair wasn't compared. In the check's SiO₂ on monolayer MoS₂, the insulator's conduction edge over the channel's valence edge is 1.41 eV above one group's measured value. In the check's SiO₂ on multilayer MoS₂, the insulator's conduction edge over the channel's valence edge is 0.97 eV above one group's measured value. Nitrogen moves the valence edge, and this design may miss by another amount.", "this_stack": {"electron_barrier_ev": 1.336, "hole_barrier_ev": 4.658, "r2scan_gap_at_one_k_point_ev": 2.101}, "mean_of_all_stacks": {"electron_barrier_ev": 2.873, "hole_barrier_ev": 3.122, "percent_with_a_gap": 93.75}, "partly_crystallised": false, "strongest_bragg_peak_of_the_cations": 0.221, "closest_pair_across_without_hydrogen": {"atoms": "S–O", "angstrom": 2.99}, "hydrogens_on_no_anion": 0, "oxygens_with_two_or_more_hydrogens": 1, "silicons_with_under_four_anions": 0, "quench_ps": 14.4, "structure_from_learned_potential": {"lattice_angstrom": [[11.0, 0.0, 0.0], [-5.5, 9.526, 0.0], [0.0, 0.0, 25.803]], "sites_fractional": [["Mo", 0.1653, 0.6798, 0.0645], ["S", 0.8323, 0.3455, 0.0036], ["S", 0.8321, 0.346, 0.1242], ["Mo", 0.3317, 0.0131, 0.0639], ["S", 0.999, 0.6789, 0.0034], ["S", 0.9967, 0.6811, 0.1232], ["Mo", 0.164, 0.1783, 0.0643], ["S", 0.8316, 0.8464, 0.0032], ["S", 0.8324, 0.8467, 0.1237], ["Mo", 0.3306, 0.5117, 0.0647], ["S", 0.9986, 0.1789, 0.0041], ["S", 0.9978, 0.1786, 0.1245], ["Mo", 0.4983, 0.8464, 0.064], ["S", 0.1658, 0.5137, 0.005], ["S", 0.164, 0.5123, 0.1248], ["Mo", 0.4979, 0.346, 0.0641], ["S", 0.1661, 0.0137, 0.0034], ["S", 0.1644, 0.0117, 0.124], ["Mo", 0.6654, 0.6794, 0.0636], ["S", 0.33, 0.3451, 0.0042], ["S", 0.3307, 0.3449, 0.1247], ["Mo", 0.8322, 0.0129, 0.0638], ["S", 0.497, 0.6784, 0.0039], ["S", 0.4986, 0.6795, 0.124], ["Mo", 0.6656, 0.1797, 0.064], ["S", 0.3318, 0.8463, 0.0038], ["S", 0.3321, 0.8476, 0.1244], ["Mo", 0.8314, 0.5118, 0.0639], ["S", 0.4987, 0.1798, 0.0038], ["S", 0.4985, 0.1802, 0.1242], ["Mo", 0.9985, 0.847, 0.063], ["S", 0.6655, 0.5122, 0.0038], ["S", 0.6648, 0.5138, 0.124], ["Mo", 0.9982, 0.3453, 0.0642], ["S", 0.6653, 0.0129, 0.0037], ["S", 0.6659, 0.0131, 0.1242], ["O", 0.6858, 0.6352, 0.6426], ["O", 0.3266, 0.6874, 0.237], ["Si", 0.2743, 0.301, 0.7731], ["Al", 0.8525, 0.7859, 0.6641], ["O", 0.1981, 0.9723, 0.6656], ["O", 0.6885, 0.1162, 0.6578], ["O", 0.906, 0.567, 0.317], ["N", 0.2786, 0.518, 0.4674], ["O", 0.3732, 0.2183, 0.577], ["Al", 0.9955, 0.9016, 0.2663], ["O", 0.7758, 0.7618, 0.7364], ["O", 0.5021, 0.6409, 0.5742], ["N", 0.0629, 0.08, 0.5469], ["O", 0.5844, 0.8448, 0.8158], ["Si", 0.3245, 0.4456, 0.4172], ["O", 0.9703, 0.7157, 0.6796], ["O", 0.7763, 0.0176, 0.7429], ["Al", 0.742, 0.2877, 0.6229], ["O", 0.4131, 0.4156, 0.8019], ["O", 0.9579, 0.2369, 0.7012], ["O", 0.3781, 0.4932, 0.272], ["O", 0.8842, 0.9294, 0.8233], ["O", 0.164, 0.1896, 0.8136], ["O", 0.604, 0.7253, 0.2424], ["O", 0.1029, 0.8864, 0.8314], ["Al", 0.8788, 0.5703, 0.2495], ["O", 0.7459, 0.7806, 0.5256], ["O", 0.02, 0.758, 0.3914], ["O", 0.6035, 0.0196, 0.4597], ["Si", 0.8228, 0.834, 0.4699], ["N", 0.1852, 0.9085, 0.559], ["Si", 0.7358, 0.745, 0.2776], ["Al", 0.0546, 0.0126, 0.8072], ["O", 0.6776, 0.636, 0.3273], ["O", 0.5347, 0.7638, 0.4826], ["N", 0.2327, 0.9823, 0.452], ["O", 0.5566, 0.3675, 0.5015], ["O", 0.7417, 0.4298, 0.2208], ["Si", 0.3108, 0.1433, 0.4112], ["O", 0.0865, 0.838, 0.2988], ["O", 0.8887, 0.6037, 0.7684], ["Si", 0.6188, 0.3427, 0.4449], ["O", 0.6376, 0.3629, 0.6426], ["Si", 0.0886, 0.8161, 0.446], ["O", 0.3554, 0.8358, 0.5066], ["Si", 0.7487, 0.6135, 0.764], ["Al", 0.6707, 0.9508, 0.6355], ["Si", 0.2599, 0.3877, 0.6673], ["O", 0.5805, 0.1519, 0.2507], ["O", 0.1813, 0.6796, 0.3248], ["O", 0.8836, 0.0002, 0.4642], ["Si", 0.6001, 0.7777, 0.5393], ["O", 0.5593, 0.783, 0.663], ["Si", 0.4468, 0.6609, 0.2666], ["O", 0.0378, 0.0387, 0.7255], ["Si", 0.2996, 0.9558, 0.5102], ["Si", 0.5085, 0.2432, 0.5437], ["Al", 0.3227, 0.6798, 0.3602], ["Si", 0.0858, 0.5119, 0.607], ["O", 0.1623, 0.7569, 0.7507], ["O", 0.6272, 0.914, 0.571], ["O", 0.0545, 0.633, 0.227], ["Si", 0.6858, 0.2586, 0.8219], ["Si", 0.0377, 0.9137, 0.5497], ["O", 0.1071, 0.4487, 0.2721], ["Si", 0.4801, 0.8651, 0.4603], ["Si", 0.0164, 0.6433, 0.7272], ["O", 0.6758, 0.5977, 0.8195], ["O", 0.0558, 0.2719, 0.4836], ["O", 0.4799, 0.2163, 0.4165], ["Si", 0.9529, 0.1215, 0.5092], ["Si", 0.5097, 0.9408, 0.812], ["O", 0.3093, 0.2012, 0.733], ["O", 0.6371, 0.4843, 0.7286], ["O", 0.4494, 0.0945, 0.5142], ["Si", 0.5323, 0.6418, 0.6356], ["O", 0.8257, 0.363, 0.8548], ["Al", 0.7007, 0.1618, 0.5026], ["O", 0.5117, 0.4575, 0.8987], ["O", 0.8327, 0.144, 0.5345], ["O", 0.1379, 0.6726, 0.6183], ["O", 0.1017, 0.6924, 0.4727], ["O", 0.6109, 0.0955, 0.841], ["Si", 0.1643, 0.609, 0.2582], ["O", 0.849, 0.9033, 0.2931], ["Al", 0.6685, 0.1062, 0.7286], ["O", 0.2543, 0.4899, 0.3681], ["Si", 0.0418, 0.7072, 0.3343], ["O", 0.1429, 0.0594, 0.2519], ["O", 0.7522, 0.7447, 0.42], ["Si", 0.9961, 0.4418, 0.8493], ["O", 0.1673, 0.2393, 0.3203], ["Al", 0.7362, 0.8722, 0.7875], ["O", 0.0775, 0.6101, 0.8455], ["N", 0.4409, 0.4744, 0.6591], ["Si", 0.0554, 0.3823, 0.7365], ["O", 0.9695, 0.8293, 0.4884], ["N", 0.2152, 0.3861, 0.7313], ["Si", 0.6512, 0.5984, 0.3879], ["Si", 0.239, 0.1533, 0.2995], ["O", 0.2544, 0.0809, 0.3544], ["O", 0.9531, 0.8265, 0.6016], ["Si", 0.9135, 0.0735, 0.7051], ["O", 0.0198, 0.37, 0.7966], ["Si", 0.5939, 0.4656, 0.6689], ["O", 0.6501, 0.2346, 0.5628], ["O", 0.1346, 0.5137, 0.5429], ["N", 0.1897, 0.2148, 0.6448], ["O", 0.1897, 0.4667, 0.6367], ["O", 0.2501, 0.3541, 0.5551], ["Al", 0.2158, 0.4041, 0.3037], ["Al", 0.2268, 0.6492, 0.4873], ["Al", 0.1161, 0.8174, 0.6269], ["O", 0.3563, 0.8637, 0.837], ["O", 0.9209, 0.3998, 0.6124], ["O", 0.2821, 0.2786, 0.4252], ["Si", 0.5439, 0.4437, 0.8387], ["N", 0.0582, 0.3935, 0.9009], ["O", 0.402, 0.2509, 0.2801], ["O", 0.7314, 0.2989, 0.4613], ["O", 0.4664, 0.7369, 0.3221], ["Si", 0.2176, 0.2063, 0.5797], ["Al", 0.1855, 0.774, 0.8177], ["O", 0.4905, 0.5398, 0.4052], ["O", 0.8477, 0.7181, 0.2416], ["O", 0.0246, 0.5021, 0.7119], ["O", 0.6891, 0.4832, 0.4097], ["Si", 0.1796, 0.4053, 0.5125], ["O", 0.5791, 0.3198, 0.8313], ["O", 0.8425, 0.9623, 0.6555], ["O", 0.5092, 0.9797, 0.7509], ["O", 0.7252, 0.2623, 0.7605], ["Si", 0.1954, 0.1021, 0.6897], ["O", 0.363, 0.7776, 0.4167], ["H", 0.5151, 0.1826, 0.2618], ["H", 0.7044, 0.3321, 0.2304], ["H", 0.4282, 0.3449, 0.2687], ["H", 0.5281, 0.078, 0.2262], ["H", 0.1636, 0.4382, 0.9034], ["H", 0.0182, 0.8267, 0.8511], ["H", 0.5151, 0.5432, 0.909], ["H", 0.0136, 0.2899, 0.9088]]}, "structure_after_r2scan": {"lattice_angstrom": [[11.0, 0.0, 0.0], [-5.5, 9.526, 0.0], [0.0, 0.0, 25.803]], "sites_fractional": [["Mo", 0.1706, 0.72, 0.0651], ["S", 0.8373, 0.3859, 0.004], ["S", 0.8383, 0.3858, 0.125], ["Mo", 0.3375, 0.053, 0.0647], ["S", 0.0039, 0.7195, 0.0041], ["S", 0.0034, 0.7207, 0.1248], ["Mo", 0.1705, 0.2189, 0.0653], ["S", 0.8364, 0.8863, 0.0044], ["S", 0.8375, 0.886, 0.1258], ["Mo", 0.337, 0.5527, 0.0652], ["S", 0.003, 0.217, 0.0054], ["S", 0.0037, 0.2194, 0.1259], ["Mo", 0.5033, 0.8861, 0.0648], ["S", 0.1713, 0.5542, 0.0049], ["S", 0.1697, 0.5521, 0.1252], ["Mo", 0.5039, 0.3863, 0.0651], ["S", 0.1709, 0.0533, 0.0042], ["S", 0.1706, 0.0521, 0.1253], ["Mo", 0.6706, 0.7195, 0.0651], ["S", 0.3363, 0.3858, 0.0049], ["S", 0.3371, 0.3859, 0.126], ["Mo", 0.8364, 0.0521, 0.0655], ["S", 0.5036, 0.7189, 0.0044], ["S", 0.5035, 0.7196, 0.1252], ["Mo", 0.6707, 0.2198, 0.0649], ["S", 0.337, 0.8862, 0.0043], ["S", 0.3372, 0.8866, 0.1257], ["Mo", 0.8371, 0.5524, 0.0649], ["S", 0.5043, 0.2202, 0.0043], ["S", 0.5041, 0.2198, 0.1256], ["Mo", 0.0036, 0.8865, 0.0645], ["S", 0.6708, 0.5532, 0.0048], ["S", 0.6706, 0.5531, 0.1256], ["Mo", 0.0038, 0.3858, 0.0646], ["S", 0.6705, 0.0528, 0.0045], ["S", 0.6695, 0.0526, 0.1256], ["O", 0.6875, 0.6301, 0.6427], ["O", 0.3176, 0.6783, 0.2375], ["Si", 0.272, 0.2849, 0.7719], ["Al", 0.8548, 0.781, 0.6646], ["O", 0.2043, 0.9649, 0.6637], ["O", 0.6875, 0.1083, 0.6564], ["O", 0.8955, 0.5593, 0.3174], ["N", 0.2758, 0.5075, 0.4663], ["O", 0.375, 0.2105, 0.5752], ["Al", 0.989, 0.893, 0.2665], ["O", 0.7758, 0.753, 0.737], ["O", 0.5054, 0.632, 0.5732], ["N", 0.0639, 0.0717, 0.5453], ["O", 0.5881, 0.8336, 0.8132], ["Si", 0.321, 0.4352, 0.416], ["O", 0.9715, 0.7086, 0.6802], ["O", 0.7826, 0.0122, 0.7423], ["Al", 0.7421, 0.28, 0.6217], ["O", 0.4095, 0.3984, 0.8018], ["O", 0.9574, 0.2309, 0.6985], ["O", 0.3738, 0.4867, 0.2718], ["O", 0.8846, 0.916, 0.825], ["O", 0.1631, 0.1701, 0.8124], ["O", 0.5983, 0.7206, 0.2431], ["O", 0.1082, 0.8723, 0.8435], ["Al", 0.867, 0.5605, 0.2497], ["O", 0.7488, 0.7826, 0.5259], ["O", 0.0153, 0.7507, 0.3911], ["O", 0.6015, 0.0082, 0.4574], ["Si", 0.8227, 0.8268, 0.4693], ["N", 0.1836, 0.8978, 0.5581], ["Si", 0.73, 0.7389, 0.2777], ["Al", 0.0579, 0.996, 0.8216], ["O", 0.6719, 0.629, 0.3271], ["O", 0.5325, 0.7525, 0.4816], ["N", 0.231, 0.9734, 0.4519], ["O", 0.5564, 0.3574, 0.4996], ["O", 0.7206, 0.4224, 0.2247], ["Si", 0.3074, 0.1333, 0.4108], ["O", 0.0813, 0.8288, 0.2982], ["O", 0.8861, 0.5925, 0.7688], ["Si", 0.6171, 0.3318, 0.4429], ["O", 0.6394, 0.3575, 0.6407], ["Si", 0.0865, 0.8072, 0.4453], ["O", 0.3546, 0.826, 0.5062], ["Si", 0.7462, 0.6025, 0.7641], ["Al", 0.6646, 0.9416, 0.6338], ["Si", 0.2605, 0.3779, 0.6664], ["O", 0.5891, 0.1426, 0.2539], ["O", 0.1707, 0.6661, 0.325], ["O", 0.8877, 0.9928, 0.4616], ["Si", 0.598, 0.7707, 0.5386], ["O", 0.5553, 0.7745, 0.6619], ["Si", 0.4402, 0.654, 0.2663], ["O", 0.034, 0.0265, 0.7173], ["Si", 0.2989, 0.9459, 0.5097], ["Si", 0.5099, 0.234, 0.542], ["Al", 0.3139, 0.6684, 0.3594], ["Si", 0.087, 0.5037, 0.6064], ["O", 0.158, 0.7576, 0.7539], ["O", 0.6159, 0.9046, 0.5696], ["O", 0.0412, 0.6174, 0.2275], ["Si", 0.6895, 0.2487, 0.8197], ["Si", 0.0372, 0.9048, 0.5495], ["O", 0.101, 0.4369, 0.2719], ["Si", 0.478, 0.8541, 0.4595], ["Si", 0.0172, 0.638, 0.7288], ["O", 0.6714, 0.582, 0.8194], ["O", 0.0531, 0.2643, 0.4834], ["O", 0.4766, 0.2058, 0.4152], ["Si", 0.9527, 0.1119, 0.5076], ["Si", 0.5141, 0.93, 0.81], ["O", 0.3077, 0.1894, 0.7309], ["O", 0.6375, 0.4758, 0.7274], ["O", 0.4502, 0.0835, 0.5136], ["Si", 0.5326, 0.6345, 0.635], ["O", 0.8275, 0.3527, 0.8533], ["Al", 0.6984, 0.1501, 0.5007], ["O", 0.5097, 0.4296, 0.8985], ["O", 0.8284, 0.1288, 0.5325], ["O", 0.1374, 0.6636, 0.6184], ["O", 0.1001, 0.6834, 0.4717], ["O", 0.6176, 0.0852, 0.8381], ["Si", 0.1542, 0.596, 0.2573], ["O", 0.8444, 0.8957, 0.2945], ["Al", 0.6716, 0.0975, 0.7273], ["O", 0.2503, 0.4804, 0.3674], ["Si", 0.0342, 0.6977, 0.3338], ["O", 0.1361, 0.051, 0.2526], ["O", 0.7476, 0.7317, 0.4212], ["Si", 0.9981, 0.4268, 0.849], ["O", 0.1663, 0.2316, 0.3216], ["Al", 0.7424, 0.8658, 0.7862], ["O", 0.0822, 0.5952, 0.8442], ["N", 0.4417, 0.4672, 0.6583], ["Si", 0.0555, 0.3722, 0.736], ["O", 0.9673, 0.8187, 0.4885], ["N", 0.2132, 0.3714, 0.7306], ["Si", 0.648, 0.5882, 0.3873], ["Si", 0.234, 0.1426, 0.3], ["O", 0.2479, 0.0684, 0.3547], ["O", 0.9542, 0.8201, 0.6021], ["Si", 0.9139, 0.0672, 0.7014], ["O", 0.0173, 0.3525, 0.7958], ["Si", 0.5949, 0.4591, 0.6677], ["O", 0.6517, 0.2267, 0.5614], ["O", 0.1352, 0.5064, 0.5425], ["N", 0.1926, 0.2074, 0.6425], ["O", 0.1901, 0.4583, 0.6365], ["O", 0.2508, 0.3463, 0.5534], ["Al", 0.2117, 0.3938, 0.3028], ["Al", 0.2275, 0.6414, 0.4835], ["Al", 0.1167, 0.8087, 0.6264], ["O", 0.362, 0.8545, 0.8359], ["O", 0.9218, 0.391, 0.6119], ["O", 0.2794, 0.2686, 0.425], ["Si", 0.5416, 0.4265, 0.838], ["N", 0.0582, 0.3776, 0.8999], ["O", 0.3984, 0.2362, 0.2821], ["O", 0.7289, 0.287, 0.4594], ["O", 0.4587, 0.7299, 0.322], ["Si", 0.2196, 0.1988, 0.5778], ["Al", 0.189, 0.7629, 0.8203], ["O", 0.4871, 0.529, 0.4044], ["O", 0.8417, 0.7121, 0.2418], ["O", 0.0329, 0.5002, 0.7139], ["O", 0.6863, 0.4723, 0.4079], ["Si", 0.1781, 0.3974, 0.512], ["O", 0.5788, 0.305, 0.8275], ["O", 0.835, 0.9538, 0.6528], ["O", 0.5124, 0.9688, 0.7488], ["O", 0.7294, 0.2544, 0.7584], ["Si", 0.1933, 0.0912, 0.6872], ["O", 0.3557, 0.762, 0.4175], ["H", 0.515, 0.1614, 0.2642], ["H", 0.6902, 0.3244, 0.2319], ["H", 0.4281, 0.3234, 0.2638], ["H", 0.5473, 0.0698, 0.2281], ["H", 0.1595, 0.4316, 0.9109], ["H", 0.0319, 0.8098, 0.8663], ["H", 0.5161, 0.5119, 0.914], ["H", 0.0129, 0.276, 0.9105]]}, "definitions": "The barrier for holes is the channel's valence edge less the insulator's, and that for electrons is the insulator's conduction edge less the channel's. By our own rule, the glass's valence edge passes over one filled level for every 20 anions, which in oxides usually puts it 0.2 to 0.7 eV under the highest, and with nitrogen can put it further. Its conduction edge passes over up to as many empty levels that are spread over fewer than ten atoms.", "run_times": ["r²SCAN and HSE06 on the channel in our DFT code, 2 runs (3 to 12 atoms): 8 to 30 s each on 16 vCPUs (AMD EPYC, Intel Xeon).", "melt, quench and vibrations of the glass with PET-MAD, 6 runs (119 atoms): 1,341 to 2,160 s each on 4 vCPUs (AMD EPYC, Intel Xeon).", "r²SCAN relaxation of the glass in our DFT code, 6 runs (119 atoms): 107 to 405 s each on 16 vCPUs (AMD EPYC, Intel Xeon).", "levels of the glass in our DFT code, once with HSE06 and twice with dielectric-dependent PBE0, 6 runs (119 atoms): 224 to 442 s each on 16 vCPUs (AMD EPYC, Intel Xeon).", "melt and quench of the film with PET-MAD, 16 runs (142 atoms): 2,195 to 3,516 s each on 4 vCPUs (AMD EPYC).", "relaxation of the sheet on the film with PET-MAD and D3, 16 runs (178 atoms): 545 to 875 s each on 4 vCPUs (AMD EPYC).", "r²SCAN+rVV10 relaxation of the stack in our DFT code, 16 runs (178 atoms): 58 to 179 s each on 16 vCPUs (AMD EPYC, Intel Xeon)."]}